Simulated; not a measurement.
{"formula": "Y6PtTe5", "space_group": "C2/m", "property": "relaxed structure and formation energy", "method": {"name": "r²SCAN+rVV10", "program": "dft"}, "notes": ["A learned potential took the relaxation's first steps, and DFT finished it. No distortion of lower symmetry was looked for, except any that an order of spins or orbitals brings, so the crystal may be unstable against one.", "The values with spin–orbit coupling rest on a further run, with no atom moved. All the others leave it out.", "The hull is built from a list of measured and predicted phases of these elements, in the same method. Most of those were relaxed by a learned potential and then loosely by DFT, which in a few left the potential's cell as it was.", "In our tests the cohesive energies of 22 transition metals missed by 0.4 eV per atom on average, and a compound carries its elements' errors in proportion.", "The states at the Fermi level are averaged over about 0.1 eV.", "A label such as Y1 counts that element's sites, in the structure's order.", "The formation energy is relative to hcp Y (ferromagnetic in r²SCAN+rVV10, unlike the real metal; the moments lower that metal by about 40 meV per Y atom), fcc Pt and trigonal Te.", "Our list of phases has no other structure of this formula, so none was compared."], "structure": {"cell": {"a": 7.55, "b": 13.033, "c": 7.505, "beta": 109.45}, "sites": [["Y", "4i", 0.2199, 0, 0.766], ["Y", "8j", 0.2233, 0.1495, 0.2252], ["Pt", "2a", 0, 0, 0], ["Te", "2d", 0, 0.5, 0.5], ["Te", "4g", 0, 0.3355, 0], ["Te", "4h", 0, 0.1801, 0.5]], "relaxed_in": "r²SCAN+rVV10", "before_relaxation": {"source": "a calculated one from the Alexandria database", "space_group": "C2/m", "cell": {"a": 7.587, "b": 13.087, "c": 7.543, "beta": 109.44}, "sites": [["Y", "4i", 0.2206, 0, 0.7636], ["Y", "8j", 0.2239, 0.1504, 0.2256], ["Pt", "2a", 0, 0, 0], ["Te", "2d", 0, 0.5, 0.5], ["Te", "4g", 0, 0.3359, 0], ["Te", "4h", 0, 0.1806, 0.5]]}}, "values": {"formation_energy_eV_per_atom": -1.583, "energy_above_hull_meV_per_atom": 0, "cohesive_energy_eV_per_atom": 5.31, "band_gap_eV": 0.0, "states_at_fermi_level_per_eV_per_atom": 0.23, "unenhanced_sommerfeld_coefficient_mJ_per_K2_per_mol_of_atoms": 0.55, "density_g_per_cm3": 6.52, "volume_Å3_per_atom": 29.01, "magnetic_order": "none", "formation_energy_with_spin_orbit_eV_per_atom": -1.578, "band_gap_with_spin_orbit_eV": 0.0, "states_at_fermi_level_with_spin_orbit_per_eV_per_atom": 0.22, "dimensions_of_bonding": 3, "is_polar": false, "nearest_neighbours_Å": {"Y–Pt": 2.76, "Y–Te": 3.09}, "neighbours": {"Y1": "1 Pt at 2.79 Å and 5 Te (2 at 3.11, 2 at 3.17 and 1 at 3.36 Å)", "Y2": "1 Pt at 2.76 Å and 5 Te at 3.09 to 3.27 Å", "Pt": "6 Y (4 at 2.76 and 2 at 2.79 Å) [octahedron]", "Te1": "6 Y (4 at 3.09 and 2 at 3.36 Å)", "Te2": "6 Y (2 at 3.10 and 4 at 3.11 Å)", "Te3": "6 Y (2 at 3.09, 2 at 3.17 and 2 at 3.27 Å)"}, "shortest_distances_of_other_pairs_Å": {"Y–Y": 3.89}, "lowest_mixture_of_other_formulas": [{"formula": "YTe", "space_group": "P6_3/mmc", "share_of_atoms": 0.833, "formation_energy_eV_per_atom": -1.578, "structure_is_by_analogy": true}, {"formula": "YPt", "space_group": "Pnma", "share_of_atoms": 0.167, "formation_energy_eV_per_atom": -1.322, "structure_is_from": "the Materials Project"}], "energy_above_that_mixture_meV_per_atom": -47}, "notes_on_the_results": {"notes": ["Through its 5 Te, each Y shares edges with 8 Y, and corners with 9 Y (Y–Te–Y 77 to 180°). That count leaves out Pt.", "The YTe in the mixture lies 35 meV per atom below a measured form, which is in space group Fm-3m (COD 9008769).", "The relaxed crystal is itself among the listed phases, one from Alexandria.", "No lower state came from starting with parallel spins.", "It has no gap, as the valence and conduction bands overlap, by at least 0.25 eV.", "With spin–orbit coupling it has no gap, as the valence and conduction bands overlap by at least 0.24 eV. Without it there is none, as they overlap by at least 0.25 eV. The two overlaps come from different k-points, so a change in them needn't all be the coupling's."], "on_the_method": {"known_error": "On compounds with a large volume per atom in our tests, it missed measured formation enthalpies by 0.06 eV per atom and volumes by 1.7% on average. Its competing phases and elements may have used any of our builds. Put on one zero, their energies agreed within 0.13 meV per atom in nine of ten, but about one magnetic run in fifty ended in another state."}}, "run_times": {"relaxation_and_ground_state": ["The learned potential PET-MAD, first guess at the structure, which DFT may not use (12 atoms): 14 s on 4 vCPUs (Intel Xeon).", "r²SCAN+rVV10 single point (12 atoms, 3×3×3 k-mesh, spin-polarised): 18 s on 4 vCPUs (AMD EPYC).", "r²SCAN+rVV10 single point, 4 runs (12 atoms): from 7 s (96 k-points, light settings) to 17 s (294 k-points) on 16 vCPUs (AMD EPYC), summing to 47 s.", "r²SCAN+rVV10 relaxation (12 atoms, 5×5×5 k-mesh, 5 steps): 15 s on 16 vCPUs (AMD EPYC).", "r²SCAN+rVV10 single point with band energies, 3 runs (12 atoms, 135 k-points): from 9 s (bands at 11 k-points) to 21 s (bands at 211 k-points) on 16 vCPUs (AMD EPYC), summing to 44 s.", "r²SCAN+rVV10 single point with density of states (12 atoms, 4×4×4 k-mesh, 8×8×8 k-mesh for the density of states): 13 s on 16 vCPUs (AMD EPYC).", "r²SCAN+rVV10+SOC single point with density of states (12 atoms, 4×4×4 k-mesh, 8×8×8 k-mesh for the density of states): 56 s on 16 vCPUs (AMD EPYC).", "r²SCAN+rVV10+SOC single point with band energies (12 atoms, 4×4×4 k-mesh, bands at 13 k-points): 25 s on 16 vCPUs (AMD EPYC).", "Together these used 55 vCPU-minutes."]}}